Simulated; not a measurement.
{"formula": "C8H12Br4Se", "space_group": "P-1", "property": "spin–orbit splittings at the band edges", "method": {"name": "r²SCAN with spin–orbit coupling", "program": "dft", "known_error": "In our tests on 11 semiconductors with no atom heavier than tellurium, r²SCAN's split-off energies were typically 5% under the measured ones (in Carrier and Wei, arXiv:cond-mat/0403409), while its gaps are usually too narrow, and its spin splittings have had only one test against measurement (Sakano et al., arXiv:1205.3005)."}, "notes": ["The bands, and so the gap, were made self-consistent with spin–orbit coupling, with no atom moved.", "The crystal has an inversion, which with time reversal keeps every level twofold, so no band's spins are split.", "Coordinates of k are in the reciprocal axes of the conventional cell.", "The remaining notes are on the crystal's structure and ground state.", "In a crystal of molecules, the gap in r²SCAN+rVV10 was typically 35 to 45% narrower than by G₀W₀ in our tests."], "caution": "Some of these results are doubtful; see the notes after them.", "values": {"r²SCAN_gap_without_the_coupling_eV": 2.6, "r²SCAN_gap_with_the_coupling_eV": 2.53, "valence_top_at": "Γ", "conduction_bottom_at": "zone-boundary point k = (0, 0.5, 0.5)", "valence_spin_splitting_meV": 0, "valence_spin_splitting_coefficient_α_eV_Å": 0, "conduction_spin_splitting_meV": 0, "conduction_spin_splitting_coefficient_α_eV_Å": 0}, "structure": {"cell": {"a": 7.334, "b": 7.836, "c": 11.099, "alpha": 76.77, "beta": 83.79, "gamma": 78.89}, "sites": [["C", "2i", 0.0053, 0.1278, 0.177], ["C", "2i", 0.0884, 0.0305, 0.8247], ["C", "2i", 0.1225, 0.6924, 0.8468], ["C", "2i", 0.2247, 0.9078, 0.5699], ["C", "2i", 0.2757, 0.0418, 0.7538], ["C", "2i", 0.2948, 0.0507, 0.6148], ["C", "2i", 0.3073, 0.6714, 0.7713], ["C", "2i", 0.3109, 0.7172, 0.63], ["H", "2i", -0.0067, 0.1523, 0.7869], ["H", "2i", 0.071, 0.1062, 0.264], ["H", "2i", 0.0738, 0.9261, 0.5838], ["H", "2i", 0.1193, 0.1321, 0.1048], ["H", "2i", 0.1058, 0.0353, 0.9204], ["H", "2i", 0.1467, 0.6462, 0.9448], ["H", "2i", 0.2369, 0.6251, 0.6022], ["H", "2i", 0.2557, 0.9255, 0.4697], ["H", "2i", 0.3337, 0.1505, 0.7724], ["H", "2i", 0.3853, 0.5377, 0.8015], ["H", "2i", 0.4397, 0.0579, 0.5824], ["H", "2i", 0.4555, 0.6856, 0.5941], ["Se", "2i", 0.4648, 0.8269, 0.8151], ["Br", "2i", 0.0169, 0.4867, 0.1829], ["Br", "2i", 0.164, 0.2866, 0.5284], ["Br", "2i", 0.3533, 0.709, 0.2929], ["Br", "2i", 0.4091, 0.7742, 0.0477]], "relaxed_in": "r²SCAN+rVV10", "starting_structure": "a measured one from the Crystallography Open Database"}, "ground_state": {"method": "r²SCAN+rVV10", "program": "dft", "energy_above_hull_meV_per_atom": 71, "magnetic_order": "none"}, "notes_on_the_results": {"notes": ["Without the coupling, the valence edge at Γ has three levels within 207 meV. With it, the second pair of levels there lies 113 meV lower than the first, and the third 270 meV lower. The closest fit to one threefold level has a split-off energy of 158 meV. That doesn't count as a value, since without the coupling another level lies only 93 meV beyond them, and may be among those pairs.", "Without the coupling, the conduction edge isn't a threefold level that lies clear of the other bands, so it gets no split-off energy."]}, "run_times": {"this_property": ["r²SCAN single point, 2 runs (50 atoms): 6 s (18 k-points) and 15 s (75 k-points) on 16 vCPUs (AMD EPYC).", "r²SCAN single point with band energies, 2 runs (50 atoms, 18 k-points): 11 s (bands at 30 k-points) and 20 s (bands at 88 k-points) on 16 vCPUs (AMD EPYC).", "r²SCAN+SOC single point with band energies (50 atoms, 18 k-points, with a search for the band edges over many further k-points): 17 s on 16 vCPUs (AMD EPYC).", "Together these used 18 vCPU-minutes."]}}